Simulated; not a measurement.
{"formula": "Rb2PoBr6", "space_group": "I4/m", "property": "orbital make-up of the electronic states", "method": {"name": "r²SCAN+rVV10, with Löwdin's projections of the states", "program": "our DFT code", "known_error": "In our tests on 61 crystals, our DFT code and VASP agreed within 0.05 eV on a centre and 1 point on a share nine times in ten, but another choice of orbitals often changes a share by 10 to 60% of itself, and typically moves a centre by 0.1 eV, or by 0.3 for an early metal's d and 0.7 for a metal's p."}, "notes": ["Our DFT code projects the states on free atoms' orbitals, made orthogonal by Löwdin's method, and our own script averages over energy, so counts and shares are approximate.", "A shell's centre is the mean energy of the middle 80% of its filled states, over all its element's atoms, and its marks are the means around their 10% and 90% points. Its count includes its share of the bonds, so a formally empty shell has one too.", "Energies are from the valence-band top, and states are counted down to −17 eV. A shell may have gaps between its marks, so its centre is a mean and needn't be a level. Weight in a distant band can pull a mark far out, and the centre too.", "The shares of the highest filled and the lowest empty state are means over any states that are degenerate with them. Those within 0.3 eV can differ, since a flatter band nearby can outweigh that state.", "The rest of the states lies in shells that aren't named, such as most elements' outer s, or in no orbital, as between the atoms. Most metals' empty p shells aren't projected on, so their neighbours' counts and shares take in part of that weight.", "These states are calculated without spin–orbit coupling, which would split Br 4p, Po 6p and Rb 4p.", "The remaining notes are on the crystal's structure and ground state.", "Nearly all the compounds of Po from which the hull is built are copies of like elements' compounds, so a missing competing phase is likelier than usual.", "Without spin–orbit coupling, the gap in r²SCAN+rVV10 of a compound of Pb, Bi or Po can be far wider than the real one, as it is in PbTe and Bi₂Te₃.", "With spin–orbit coupling a gap in r²SCAN+rVV10 is usually too narrow, so it needn't be nearer the real one than the gap without."], "values": {"filled_shells": {"Rb 4p": {"electrons_per_atom": 6.0, "centre_eV": -9.36, "lower_mark_eV": -9.4, "upper_mark_eV": -9.3}, "Po 6p": {"electrons_per_atom": 2.7, "centre_eV": null, "lower_mark_eV": null, "upper_mark_eV": -3.5}, "Br 4p": {"electrons_per_atom": 5.5, "centre_eV": -1.28, "lower_mark_eV": -3.2, "upper_mark_eV": -0.4}}, "shares_within_0.3_eV_of_the_valence_band_top_percent": {"Br 4p": 92, "the rest": 8}, "shares_within_0.3_eV_of_the_conduction_band_bottom_percent": {"Po 6p": 54, "Br 4p": 38, "the rest": 8}, "shares_of_the_highest_filled_state_percent": {"Br 4p": 91, "the rest": 9}, "shares_of_the_lowest_empty_state_percent": {"Po 6p": 55, "Br 4p": 36, "the rest": 9}}, "structure": {"cell": {"a": 7.51, "c": 11.175}, "sites": [["Rb", "4d", 0, 0.5, 0.25], ["Po", "2a", 0, 0, 0], ["Br", "4e", 0, 0, 0.2481], ["Br", "8h", 0.2118, 0.3008, 0]], "relaxed_in": "r²SCAN+rVV10", "starting_structure": "a calculated one, made by putting other elements into a structure from the Materials Project or the Crystallography Open Database, with its cell estimated from like compounds, by learned potentials and a fit to DFT's volumes"}, "ground_state": {"method": "r²SCAN+rVV10", "program": "our DFT code", "energy_above_hull_meV_per_atom": 0, "magnetic_order": "none"}, "notes_on_the_results": {"notes": ["Part of Po 6p lies far down, among the s bands, which pull its lower mark down to −11.8 eV, and can pull its centre too, which comes out at −4.44 eV, so neither is given as a value.", "The highest energy at which Rb 4p holds most of the states is −9.26 eV, and the next band begins 5.00 eV above that."]}, "run_times": {"this_property": ["Our DFT code, r²SCAN+rVV10 single point with density of states (9 atoms, 5×5×5 k-mesh, 10×10×10 k-mesh for the density of states): 54 s on 16 vCPUs (Intel Xeon)."]}}